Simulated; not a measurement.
{"formula": "Sc4Pd3Zn2", "space_group": "C2/m", "property": "electric field gradients and quadrupole couplings", "method": {"name": "r²SCAN", "program": "our DFT code", "known_error": "In our tests on 74 crystals, 83 quadrupole couplings of various elements lay typically 10% from the measured ones, and within 25% four times in five, though small ones can be far off."}, "notes": ["The gradients are for atoms at rest. Vzz is the tensor's principal value of largest size. A coupling is the size of eQVzz/h, for the isotope's tabulated quadrupole moment Q (Stone, IAEA, INDC(NDS)-0833, 2021). A site's number counts its element's sites in the structure's order."], "caution": "Some of these results are doubtful; see the notes after them.", "structure": {"cell": {"a": 8.857, "b": 4.47, "c": 8.204, "beta": 98.49}, "sites": [["Sc", "4i", 0.0504, 0, 0.3353], ["Sc", "4i", 0.3505, 0, 0.1048], ["Pd", "2a", 0, 0, 0], ["Pd", "4i", 0.3484, 0, 0.4348], ["Zn", "4i", 0.272, 0, 0.7355]], "relaxed_in": "r²SCAN", "starting_structure": "a calculated one from the Alexandria database"}, "values": {"sites": {"Sc1": {"Vzz_1e21_V_per_m2": 2.79, "asymmetry": 0.51, "Vzz_axis": "at 89° to its shortest bond (to Pd)", "isotope": "45Sc", "quadrupole_coupling_size_MHz": 14.8, "highest_NQR_line_MHz": 3.09}, "Sc2": {"Vzz_1e21_V_per_m2": 2.16, "asymmetry": 0.78, "Vzz_axis": "at 71° to its shortest bond (to Pd)", "isotope": "45Sc", "quadrupole_coupling_size_MHz": 11.5, "highest_NQR_line_MHz": 2.3}, "Pd1": {"Vzz_1e21_V_per_m2": -7.38, "asymmetry": 0.35, "isotope": "105Pd", "quadrupole_coupling_size_MHz": 118, "highest_NQR_line_MHz": 34.5}, "Pd2": {"Vzz_1e21_V_per_m2": 4.59, "asymmetry": 0.9, "isotope": "105Pd", "quadrupole_coupling_size_MHz": 73.2, "highest_NQR_line_MHz": 19.7}, "Zn": {"Vzz_1e21_V_per_m2": 2.98, "asymmetry": 0.52, "isotope": "67Zn", "quadrupole_coupling_size_MHz": 8.79, "highest_NQR_line_MHz": 2.51}}}, "ground_state": {"method": "r²SCAN", "program": "our DFT code", "energy_above_hull_meV_per_atom": 93, "magnetic_order": "none"}, "notes_on_the_results": {"notes": ["The gradient at Pd1 and Pd2 is what is left of large parts that cancel. In our repeats of gradients over 0.3 × 10²¹ V/m² that passed our other checks, our DFT code's and VASP's sizes differed by over a quarter at 3 of 36 sites of Pd and 12 of 55 of Pt.", "At Pd1, Pd2 and Zn, a coarser mesh of k-points may change the gradient by up to a quarter, or by 0.04 × 10²¹ V/m² where it is small.", "Where the asymmetry is near 1, Vzz's sign and axis say little."]}, "run_times": {"this_property": ["Our DFT code, r²SCAN single point with electric field gradients, 2 runs (9 atoms): 16 s (1,176 k-points) and 36 s (2,400 k-points) on 16 vCPUs."]}}